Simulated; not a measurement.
{"formula": "Rb3Pm2AcTe6", "space_group": "C2/m", "property": "relaxed structure and formation energy", "method": {"name": "r²SCAN+rVV10", "program": "our DFT code", "known_error": "On compounds with a large volume per atom in our tests, it missed measured formation enthalpies by 0.06 eV per atom and volumes by 1.7% on average."}, "notes": ["A learned potential took the relaxation's first steps, and DFT finished it. No distortion of lower symmetry was looked for, except any that an order of spins or orbitals brings, so the crystal may be unstable against one.", "The hull is built from a list of measured and predicted phases of these elements, in the same method. Most of those were relaxed by a learned potential and then loosely by DFT, which in a few left the potential's cell as it was.", "The density takes Pm's mass number as 145.", "A label such as Rb1 counts that element's sites, in the structure's order.", "The formation energy is relative to bcc Rb, double hcp Pm, fcc Ac and trigonal Te.", "Our list of phases has no other structure of this formula, so none was compared.", "Pm is calculated as trivalent, with its 4f electrons held in the core, so their moment and levels are left out. Its PAW file is pslibrary's, regenerated with an added f projector that was set by agreement with VASP.", "Holding 4f in the core leaves false steps in formation energy from one lanthanide to the next. The energy above the hull mostly cancels these steps. A frozen 4f shell overstates the lanthanides' contraction. In our r²SCAN tests against measured cells, insulators' volumes were typically 2% too large with Pr or Nd and 1 to 2% too small with Dy to Tm, against 0.5% too large with Y, La or Lu.", "Promethium and actinium have no stable isotopes, so this crystal is radioactive.", "The gap in r²SCAN+rVV10 is typically 20 to 30% too narrow, by our tests."], "values": {"formation_energy_eV_per_atom": -1.696, "energy_above_hull_meV_per_atom": 6, "band_gap_eV": 1.76, "gap_is_direct": false, "least_direct_gap_eV": 2.19, "density_g_per_cm3": 5.34, "volume_Å3_per_atom": 39.91, "magnetic_order_without_4f_moments": "none", "dimensions_of_bonding": 3, "is_polar": false, "nearest_neighbours_Å": {"Pm–Te": 3.18, "Ac–Te": 3.31, "Rb–Te": 3.57}, "neighbours": {"Rb1": "6 Te (2 at 3.57 and 4 at 3.68 Å) [RbTe₆ octahedron, angles 78 to 102°]", "Rb2": "6 Te (2 at 3.60, 2 at 3.66 and 2 at 3.68 Å) [RbTe₆ octahedron, angles 78 to 103°]", "Pm": "6 Te (2 at 3.18 and 4 at 3.19 Å) [PmTe₆ octahedron, angles 85 to 92°]", "Ac": "6 Te (2 at 3.31 and 4 at 3.32 Å) [AcTe₆ octahedron, angles 86 to 94°]", "Te1": "2 Pm at 3.19 Å, 1 Ac at 3.31 Å and 3 Rb (1 at 3.57 and 2 at 3.66 Å)", "Te2": "2 Pm at 3.18 and 3.19 Å, 1 Ac at 3.32 Å and 3 Rb (1 at 3.60 and 2 at 3.68 Å)"}, "lowest_mixture_of_other_formulas": [{"formula": "RbPmTe2", "space_group": "R-3m", "share_of_atoms": 0.667, "formation_energy_eV_per_atom": -1.67, "structure_is_by_analogy": true}, {"formula": "RbAcTe2", "space_group": "R-3m", "share_of_atoms": 0.333, "formation_energy_eV_per_atom": -1.763, "structure_is_by_analogy": true}], "energy_above_that_mixture_meV_per_atom": 6}, "structure": {"cell": {"a": 8.092, "b": 14.017, "c": 8.867, "beta": 107.74}, "sites": [["Rb", "2a", 0, 0, 0], ["Rb", "4g", 0, 0.3368, 0], ["Pm", "4h", 0, 0.1671, 0.5], ["Ac", "2d", 0, 0.5, 0.5], ["Te", "4i", 0.2235, 0, 0.7089], ["Te", "8j", 0.2433, 0.327, 0.7103]], "relaxed_in": "r²SCAN+rVV10", "before_relaxation": {"source": "a calculated one from the Alexandria database", "space_group": "C2/m", "cell": {"a": 8.159, "b": 14.134, "c": 9.003, "beta": 107.63}, "sites": [["Rb", "2a", 0, 0, 0], ["Rb", "4g", 0, 0.3359, 0], ["Pm", "4h", 0, 0.167, 0.5], ["Ac", "2d", 0, 0.5, 0.5], ["Te", "4i", 0.2229, 0, 0.7059], ["Te", "8j", 0.2419, 0.3272, 0.7067]]}}, "notes_on_the_results": {"notes": ["Through its 6 Te, Pm shares edges with 3 Pm and 3 Ac. Through its 6 Te, Ac shares edges with 6 Pm. That count leaves out Rb.", "No moments survive from a start with parallel spins.", "The band gap is indirect, from Γ to the zone-boundary point k = (0, 1, 0). The least direct gap lies at a point near k = (0.03, 0.89, −0.03). The calculation leaves out spin–orbit coupling, which may narrow its gap. In our tests on 257 tellurides, it took 0.2 eV off the gap in the median, and up to 0.6. Here k is in the reciprocal axes of the conventional cell.", "A further run with spin–orbit coupling gave no result, since in it the electrons did not reach self-consistency."]}, "run_times": {"relaxation_and_ground_state": ["The learned potential PET-OMat, first guess at the structure, which DFT may not use (12 atoms): 11 s on 4 vCPUs (Intel Xeon).", "Our DFT code, r²SCAN+rVV10 single point (12 atoms, 3×3×3 k-mesh, spin-polarised): 76 s on 4 vCPUs (Intel Xeon).", "Our DFT code, r²SCAN+rVV10 relaxation, 2 runs (12 atoms): 19 s (100 k-points, 2 steps) and 77 s (3×3×3 k-mesh, 6 steps) on 16 vCPUs.", "Our DFT code, r²SCAN+rVV10 single point with band energies, 3 runs (12 atoms, 3×3×3 k-mesh): from 11 s (bands at 45 k-points) to 33 s (bands at 65 k-points) on 16 vCPUs, summing to 56 s."]}}